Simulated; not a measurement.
{"formula": "Au5Al", "space_group": "C2/m", "property": "optical response and colour of a metal", "method": {"name": "r²SCAN", "program": "dft", "known_error": "In our tests on 21 metals, its reflectance near 633 nm missed the measured one by 4 percentage points in the median, but by 19 to 28 in copper, TiN and AuAl₂, and in an earlier test by 38 in VN."}, "notes": ["The spectrum is that of independent particles, without local fields or spin–orbit coupling. The free electrons' damping isn't calculated, but taken as 0.1 eV. The transitions between bands are smeared by 0.1 eV, and their lifetimes, which would smooth peaks and dips, are left out.", "A reflectance is a flat surface's at normal incidence, and the colour is that of its mirror reflection in daylight. They and ε are means over polarisations. The film is free-standing and has that mean ε, and the sunlight is AM1.5G. The sphere is far smaller than the wavelength, and a value for a range is a mean over photon energy.", "r²SCAN puts the filled d bands of Au too high, so any transitions from them begin too low, in a true metal by some tenths of an eV.", "The lowest plasmon is taken as the first energy at which ε₁ rises through zero with an ε₂ under 2, or under 5 if that zero is sharp."], "structure": {"cell": {"a": 9.952, "b": 3.13, "c": 7.169, "beta": 113.21}, "sites": [["Au", "2a", 0, 0, 0], ["Au", "4i", 0.3252, 0, 0.188], ["Au", "4i", 0.3579, 0, 0.6505], ["Al", "2c", 0, 0, 0.5]], "relaxed_in": "r²SCAN", "starting_structure": "a calculated one from the Alexandria database"}, "values": {"unscreened_plasma_energy_of_free_electrons_eV": 7.4, "least_unscreened_plasma_energy_over_polarisations_eV": 6.81, "polarisation_of_plasmon_and_onset": "in the direction in which the crystal conducts best", "lowest_plasmon_eV": null, "interband_onset_eV": null, "reflectance_percent": {"450 nm": 52, "550 nm": 69, "633 nm": 77, "650 nm": 79}, "permittivity_at_633_nm": {"ε1": -15, "ε2": 9.5}, "interband_ε2": {"0.5 eV": 69, "0.75 eV": 50, "1 eV": 37, "1.25 eV": 23, "1.5 eV": 15, "2 eV": 8.5, "3 eV": 8.0, "5 eV": 4.8}, "plasmonic_quality_−ε1/ε2_at_633_nm": 1.6, "colour_CIELAB": {"L*": 87, "a*": 1, "b*": 15, "C*": 15}, "sunlight_absorbed_by_an_opaque_piece_percent": 24, "daylight_through_a_10_nm_film_percent": 38, "width_of_hyperbolic_range_eV": 0.0, "absorption_of_a_small_sphere_in_water_um2_per_um3": {"400 to 700 nm": 26, "700 to 1350 nm": 2.3}, "mean_interband_ε2_from_800_to_2500_nm": 37}, "ground_state": {"method": "r²SCAN", "program": "dft", "energy_above_hull_meV_per_atom": 35, "magnetic_order": "none"}, "notes_on_the_results": {"notes": ["The free electrons' plasma energy is 7.40 eV (8.0 nearly perpendicular to the bc plane, 7.4 at 10° from c and 6.8 along b). The plasmon is given for light polarised in the direction in which the crystal conducts best. That polarisation's ε₁ first rises through zero at 5.09 eV, but with an ε₂ of 4.9 that is too damped to count as a plasmon. With such a loss a zero counts only if its width is under a fifth of its energy, and this one's width is more than that energy. That polarisation has no plasmon up to 20 eV.", "For light polarised in the direction in which the crystal conducts best, the ε₂ of the transitions between bands is already over 1 at 0.3 eV, the lowest energy that is looked at, so no onset is given.", "At 633 nm, by axis, ε is −16 + 11i along b, −16 + 7.0i at 34° from c and −12 + 10i at 11° from a. Depending on the polarisation, the reflectance runs from 72 to 83%, a contrast of 11 points.", "The absorption of a small sphere of it in water has no strong, clear peak between 0.5 and 5 eV, but rises to 75 μm² per μm³ by 5 eV. The sphere's plasmon needs ε₁ near −3.5 and a small ε₂.", "From 5.00 eV to 5.49 eV, ε₁ is negative for one polarisation and positive for another, and that is the widest of several such stretches. But to count as hyperbolic it has to be larger in size than ε₂ in both, and no such range is 0.05 eV wide. Within that stretch it comes nearest at 5.26 eV, where ε is −0.27 + 4.6i at 11° from c and 0.29 + 4.6i along b.", "The remaining notes are on the crystal's structure and ground state.", "The crystal's relaxation began in space group Cm with 6 atoms in the primitive cell, and ended within 0.03 Å of the higher symmetry of space group C2/m."]}, "run_times": {"this_property": ["r²SCAN single point with independent-particle optics (6 atoms, 735 k-points, 31 empty bands): 36 min on 4 vCPUs (AMD EPYC)."]}}